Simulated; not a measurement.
{"material": "amorphous SiO₂/largely crystalline HfO₂ with an oxide layer of 50% Ba and 50% Ga", "family": "dipole layers between amorphous silica and largely crystalline hafnia", "design": {"dopant": "Ga", "codopant": "Ba", "share": 50}, "added_cations_1e14_per_cm2": {"Ba": 3.63, "Ga": 3.63}, "method": "Learned potentials made this structure. NEP89 quenched the two films, and PET-MAD relaxed them, and then, with every mass set to 25 u, melted the middle of the stack at 5000 K, held it at 3200 K for 4.5 ps, cooled it to 1400 K in 9 ps and then to 100 K, and relaxed it. r²SCAN at 500 eV (PAW, Γ point, dipole correction) then relaxed it for up to 12 steps, towards 0.12 eV/Å. Atoms tagged 0 stayed where the potentials put them, and those tagged 2 moved as one body. The undoped stacks' and crystalline oxides' values were calculated beforehand in the DFT code, with the same PAW files. A threshold shift is the vacuum step of a blank, which is the same stack with a layer of HfO₂, less this stack's.", "check_against_measurements": "This method missed its check: for six elements, differences between mean shifts were 0.32 V off, where 0.25 was allowed and predicting no change gives 0.44. That supports a large change's direction, and not its size. The other quantities are unchecked. No measured shift was compared for Ba. No measured shift was compared for Ga.", "limits": "There is no silicon channel, gate metal or fixed charge, and the layer was put at the interface by hand. The potentials have no explicit long-range electrostatics. PET-MAD's energies favour large dipoles more than r²SCAN's do, so it probably exaggerates differences between layers. The slab's free faces can set its gap. The melt's height is fixed by an assumed volume for each oxide, which the added thickness mostly repeats.", "note": "This is one small glass. Its step scatters from glass to glass by 0.6 to 1.2 V, depending on the layer, so only the mean of many is a prediction. A state's shares are as the DFT code divides it among the atoms, and another division would give other shares.", "zero_of_the_shifts": "The blank only adds HfO₂ to HfO₂, which should shift nothing, yet its vacuum step lies 0.26 ± 0.05 V from that of the stack with no layer, for an unknown cause. So the zero of these shifts is unsure by about that much, and those from the blank were mostly more negative than the measured ones.", "threshold_shift_of_all_cells_V": {"mean": -0.695, "standard_error": 0.082, "cells": 128, "mean_from_the_stack_with_no_layer": -0.43}, "r2SCAN": {"vacuum_step_hafnia_less_silica_eV": -1.094, "slab_gap_eV": 4.307, "highest_filled_state_shares": {"Si": 0.0, "O": 0.9, "Hf": 0.04, "Ga": 0.0, "Ba": 0.06}, "lowest_empty_state_shares": {"Si": 0.02, "O": 0.54, "Hf": 0.26, "Ga": 0.12, "Ba": 0.07}, "threshold_shift_V": -0.927, "largest_force_left_eV_per_angstrom": 0.146, "dopants": {"Ba": {"effective_coordination_number": 5.56, "oxygen_bond_angstrom": 2.746, "share_of_its_oxygens_on_Si": 0.4, "share_of_its_oxygens_on_Hf": 0.65}, "Ga": {"effective_coordination_number": 3.93, "oxygen_bond_angstrom": 1.849, "share_of_its_oxygens_on_Si": 0.13, "share_of_its_oxygens_on_Hf": 0.8}}, "Si_O_Si_bridges": 45, "oxygens_on_one_Si": 6, "O_O_bonds": 0}, "structure_from_the_learned_potentials": {"cell_angstrom": [10.5, 10.5, 29.0], "elements": "Si O O Si O O Si O O O O O O O O O O O Si Si O Si O O O O Si Si O O Si O O Si Si O Si O Si Si O O O O Si Si O O O O O O O Si Si O O O Si Si Si O O Si O O O Si O O O Si O Hf Hf O Hf O O O Hf O O Hf O O O O O O Hf Hf Hf O O O O Hf O Hf Hf O O Hf Hf O O Hf O Hf Hf O Hf O Hf O Hf O O O O O Hf O O Hf O O O Hf O O O O O O O O O O O Hf O Hf Ga Ba O O O O Ba Ga O O O Ga Ba O O O Ga Ba", "tags": "110110010111001001101111011001000100010100000111100100100011011010001010111222122112212221121211222211121221122221121111221122121121211221221112111111111111111111", "positions_angstrom": [[3.173, 9.652, 10.886], [3.444, 6.613, 9.806], [6.627, 9.704, 5.369], [9.57, 0.972, 10.927], [9.092, 6.213, 11.794], [6.718, 4.893, 7.563], [4.509, 2.993, 8.276], [5.876, 2.956, 9.153], [7.6, 8.615, 7.661], [0.297, 0.779, 11.981], [8.534, 8.74, 12.499], [5.786, 7.539, 9.528], [5.556, 5.339, 5.226], [1.045, 4.351, 5.886], [4.36, 9.984, 9.855], [8.348, 3.036, 8.226], [1.243, 9.675, 5.5], [7.667, 4.63, 10.139], [9.704, 7.742, 12.049], [0.204, 8.68, 6.276], [3.82, 8.338, 11.596], [7.406, 9.783, 11.861], [2.885, 0.415, 11.866], [10.422, 8.094, 10.635], [4.457, 6.346, 7.345], [8.189, 0.736, 11.706], [4.692, 7.182, 10.692], [7.862, 9.688, 6.446], [9.864, 2.401, 6.189], [10.326, 4.873, 9.892], [4.021, 10.445, 8.386], [7.293, 3.114, 5.778], [2.915, 6.08, 5.253], [0.415, 3.329, 9.774], [3.371, 5.82, 8.408], [4.822, 3.277, 6.696], [7.117, 3.914, 8.807], [9.893, 10.472, 9.689], [1.555, 5.878, 6.142], [8.916, 5.657, 10.254], [3.652, 4.265, 8.825], [3.831, 10.454, 5.265], [1.917, 5.953, 7.723], [3.85, 1.557, 8.475], [6.113, 4.17, 6.224], [1.704, 1.583, 11.968], [8.42, 6.925, 9.358], [9.562, 7.883, 15.767], [6.132, 9.892, 12.777], [1.891, 1.73, 6.118], [5.171, 9.845, 7.404], [1.621, 2.763, 10.799], [8.015, 0.734, 6.934], [0.844, 2.901, 6.623], [0.456, 8.12, 14.912], [9.223, 9.119, 5.768], [2.683, 10.059, 7.55], [0.941, 3.118, 8.236], [0.353, 9.19, 9.49], [7.277, 8.107, 9.185], [2.395, 0.167, 6.063], [5.447, 6.246, 11.735], [0.142, 7.558, 13.352], [8.362, 2.306, 6.755], [1.87, 9.455, 9.976], [4.749, 7.971, 5.346], [0.517, 7.113, 5.885], [4.431, 6.442, 5.731], [7.388, 9.287, 10.284], [0.293, 8.938, 7.883], [9.66, 2.461, 10.328], [5.069, 9.499, 5.805], [9.979, 9.201, 18.168], [6.546, 2.195, 19.673], [4.085, 3.823, 18.436], [3.779, 9.159, 21.955], [4.897, 7.411, 22.244], [6.262, 0.408, 23.716], [2.115, 10.17, 18.509], [3.778, 5.664, 21.955], [4.894, 0.41, 22.241], [1.446, 6.981, 15.481], [7.565, 7.659, 19.474], [7.56, 9.153, 23.344], [3.779, 2.162, 21.953], [10.305, 7.335, 20.134], [9.03, 5.657, 21.956], [6.306, 2.154, 21.758], [8.704, 0.404, 23.766], [3.855, 4.322, 16.426], [8.414, 7.812, 17.491], [2.312, 9.158, 23.348], [0.958, 5.751, 19.638], [3.455, 3.912, 23.768], [8.671, 3.645, 16.146], [5.161, 3.833, 20.159], [8.704, 3.902, 23.765], [4.894, 3.912, 22.241], [8.709, 7.406, 23.772], [7.557, 2.153, 23.342], [3.856, 0.534, 18.192], [7.757, 3.898, 19.704], [6.275, 4.853, 14.64], [2.309, 2.16, 23.343], [2.091, 5.546, 16.618], [1.013, 3.91, 23.717], [9.031, 9.153, 21.955], [0.895, 9.09, 19.604], [2.201, 7.54, 19.449], [10.148, 7.405, 22.247], [10.144, 3.905, 22.242], [1.06, 9.148, 21.764], [7.56, 5.654, 23.344], [10.491, 0.473, 20.134], [6.353, 9.276, 19.597], [3.461, 7.412, 23.774], [8.979, 0.464, 18.606], [5.132, 7.319, 20.069], [2.667, 5.15, 18.769], [5.092, 0.513, 20.08], [6.308, 9.152, 21.76], [6.267, 7.406, 23.718], [9.122, 3.835, 18.006], [0.102, 3.894, 20.059], [6.263, 3.908, 23.716], [2.309, 5.66, 23.347], [10.368, 2.052, 18.127], [1.056, 2.154, 21.76], [7.823, 2.022, 18.015], [5.346, 6.039, 16.119], [6.307, 5.655, 21.759], [3.694, 6.937, 17.035], [1.057, 5.654, 21.762], [7.496, 9.67, 17.842], [4.387, 6.731, 14.482], [3.455, 0.411, 23.766], [9.029, 2.153, 21.952], [1.421, 4.206, 15.236], [1.018, 7.405, 23.723], [1.014, 0.41, 23.717], [7.671, 0.428, 20.092], [6.823, 5.734, 19.605], [4.781, 9.192, 18.277], [10.145, 0.404, 22.242], [3.869, 7.61, 18.718], [8.83, 5.566, 14.616], [5.256, 2.177, 18.05], [3.789, 0.717, 16.249], [2.69, 2.292, 18.905], [1.893, 2.172, 13.446], [6.383, 2.343, 15.664], [5.046, 5.474, 13.309], [8.378, 5.804, 18.124], [0.37, 5.245, 17.711], [1.143, 9.544, 14.867], [2.582, 3.763, 13.988], [1.215, 1.276, 15.916], [3.994, 4.028, 13.033], [5.658, 5.252, 18.066], [6.876, 7.271, 16.323], [0.993, 2.189, 19.699], [4.075, 9.26, 14.325]]}, "structure_after_r2SCAN": {"cell_angstrom": [10.5, 10.5, 29.0], "elements": "Si O O Si O O Si O O O O O O O O O O O Si Si O Si O O O O Si Si O O Si O O Si Si O Si O Si Si O O O O Si Si O O O O O O O Si Si O O O Si Si Si O O Si O O O Si O O O Si O Hf Hf O Hf O O O Hf O O Hf O O O O O O Hf Hf Hf O O O O Hf O Hf Hf O O Hf Hf O O Hf O Hf Hf O Hf O Hf O Hf O O O O O Hf O O Hf O O O Hf O O O O O O O O O O O Hf O Hf Ga Ba O O O O Ba Ga O O O Ga Ba O O O Ga Ba", "tags": "110110010111001001101111011001000100010100000111100100100011011010001010111222122112212221121211222211121221122221121111221122121121211221221112111111111111111111", "positions_angstrom": [[3.25, 9.65, 10.89], [3.447, 6.64, 9.785], [6.627, 9.704, 5.369], [9.682, 1.022, 10.961], [9.161, 6.249, 11.74], [6.718, 4.893, 7.563], [4.509, 2.993, 8.276], [5.874, 2.966, 9.156], [7.6, 8.615, 7.661], [0.394, 0.929, 12.044], [8.766, 8.781, 12.496], [5.797, 7.591, 9.485], [5.556, 5.339, 5.226], [1.045, 4.351, 5.886], [4.417, 9.984, 9.839], [8.348, 3.036, 8.226], [1.243, 9.675, 5.5], [7.704, 4.612, 10.142], [9.859, 7.748, 11.955], [0.204, 8.68, 6.276], [3.913, 8.332, 11.592], [7.565, 9.74, 11.865], [2.961, 0.461, 11.79], [10.444, 8.055, 10.484], [4.457, 6.346, 7.345], [8.29, 0.723, 11.694], [4.726, 7.178, 10.647], [7.862, 9.688, 6.446], [9.864, 2.401, 6.189], [10.366, 4.899, 9.864], [4.021, 10.445, 8.386], [7.293, 3.114, 5.778], [2.915, 6.08, 5.253], [0.45, 3.359, 9.766], [3.371, 5.82, 8.408], [4.822, 3.277, 6.696], [7.117, 3.914, 8.807], [10.057, 10.539, 9.727], [1.555, 5.878, 6.142], [8.945, 5.659, 10.218], [3.652, 4.265, 8.825], [3.831, 10.454, 5.265], [1.917, 5.953, 7.723], [3.85, 1.557, 8.475], [6.113, 4.17, 6.224], [1.838, 1.664, 11.929], [8.417, 6.875, 9.287], [9.948, 7.892, 15.458], [6.292, 9.795, 12.779], [1.891, 1.73, 6.118], [5.171, 9.845, 7.404], [1.694, 2.821, 10.742], [8.015, 0.734, 6.934], [0.844, 2.901, 6.623], [0.805, 8.245, 14.619], [9.223, 9.119, 5.768], [2.683, 10.059, 7.55], [0.941, 3.118, 8.236], [0.436, 9.213, 9.466], [7.312, 8.089, 9.174], [2.395, 0.167, 6.063], [5.494, 6.131, 11.554], [0.488, 7.577, 13.098], [8.362, 2.306, 6.755], [1.951, 9.407, 9.982], [4.749, 7.971, 5.346], [0.517, 7.113, 5.885], [4.431, 6.442, 5.731], [7.528, 9.221, 10.301], [0.293, 8.938, 7.883], [9.7, 2.511, 10.355], [5.069, 9.499, 5.805], [10.422, 9.3, 17.824], [7.013, 2.303, 19.351], [4.519, 3.901, 18.129], [4.295, 9.267, 21.629], [5.412, 7.518, 21.918], [6.777, 0.516, 23.39], [2.55, 10.295, 18.168], [4.293, 5.772, 21.63], [5.41, 0.517, 21.916], [1.965, 7.32, 15.255], [8.04, 7.733, 19.152], [8.076, 9.261, 23.019], [4.295, 2.269, 21.628], [10.79, 7.433, 19.801], [9.545, 5.764, 21.63], [6.821, 2.261, 21.432], [9.22, 0.511, 23.441], [4.243, 4.319, 16.13], [8.829, 7.907, 17.158], [2.827, 9.266, 23.023], [1.462, 5.87, 19.295], [3.971, 4.019, 23.442], [9.286, 3.558, 15.851], [5.652, 3.952, 19.832], [9.22, 4.01, 23.44], [5.41, 4.02, 21.916], [9.225, 7.513, 23.447], [8.072, 2.261, 23.016], [4.316, 0.631, 17.914], [8.245, 4.007, 19.409], [6.896, 4.966, 14.406], [2.824, 2.268, 23.018], [2.615, 5.752, 16.253], [1.528, 4.018, 23.392], [9.546, 9.261, 21.629], [1.34, 9.194, 19.261], [2.674, 7.677, 19.108], [10.664, 7.513, 21.921], [10.66, 4.013, 21.917], [1.575, 9.256, 21.439], [8.075, 5.762, 23.019], [10.96, 0.566, 19.814], [6.841, 9.369, 19.278], [3.976, 7.52, 23.449], [9.422, 0.567, 18.296], [5.619, 7.388, 19.745], [3.2, 5.325, 18.456], [5.576, 0.622, 19.761], [6.823, 9.259, 21.435], [6.783, 7.513, 23.392], [9.597, 3.908, 17.705], [0.599, 4.013, 19.727], [6.778, 4.016, 23.39], [2.824, 5.768, 23.022], [10.848, 2.157, 17.858], [1.571, 2.261, 21.434], [8.291, 2.134, 17.734], [5.901, 6.09, 15.853], [6.822, 5.763, 21.434], [4.249, 7.064, 16.712], [1.573, 5.762, 21.436], [7.935, 9.788, 17.546], [4.63, 6.426, 14.288], [3.97, 0.519, 23.44], [9.544, 2.26, 21.626], [1.887, 4.579, 14.781], [1.533, 7.512, 23.397], [1.529, 0.518, 23.391], [8.148, 0.522, 19.793], [7.287, 5.807, 19.274], [5.221, 9.297, 18.004], [10.66, 0.512, 21.917], [4.352, 7.685, 18.418], [9.581, 5.396, 14.364], [5.708, 2.266, 17.736], [4.231, 0.796, 15.967], [3.153, 2.394, 18.637], [2.178, 2.35, 13.331], [6.585, 2.358, 15.239], [5.536, 5.299, 13.138], [8.805, 5.872, 17.707], [0.896, 5.387, 17.357], [1.364, 9.717, 14.5], [3.177, 3.782, 13.88], [1.609, 1.318, 15.717], [4.761, 3.632, 13.168], [6.132, 5.272, 17.719], [7.197, 7.518, 16.069], [1.457, 2.289, 19.412], [4.297, 9.058, 14.363]]}, "run_times": ["melt and quench of 2 cells with the learned potential PET-MAD, 64 runs (162 atoms): 2,363 to 5,085 s each on 4 vCPUs (AMD EPYC, Intel Xeon).", "r²SCAN relaxation, 128 runs (162 atoms): 105 to 721 s each on 16 vCPUs (AMD EPYC, Intel Xeon).", "HSE06 single point, 4 runs (162 atoms): 420 to 1,134 s each on 16 vCPUs (AMD EPYC, Intel Xeon)."]}